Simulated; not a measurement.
{"step": "SiI* + H* → HI* + Si*", "face": "tetragonal MoSi₂(110)", "about": "Part of a network of reactions for the thermal atomic layer deposition of MoSi2 on itself. The slab was cut from the crystal at rev-vdW-DF2's lattice (a = 3.215, c = 7.867 Å), and is 6.8 Å thick, with its lowest 50% of atoms held and Mo and Si outermost. In rev-vdW-DF2 its surface energy is 8% above that of the lowest face that was tried, (112), at chemical potentials midway between those of the film's equilibria with its two neighbouring solids. In rev-vdW-DF2's tests of this slab with Cl, CO and an adatom, a finer k-mesh than the energies' moved an energy of adsorption by up to 0.005 eV (0.2%), a wider cell (where the site was the same) by 0.007 eV (0.3%), and more held layers by 0.04 eV (2.1%), where the percentages are of those energies' mean size. The film is taken to be this form of the crystal, though it may grow in another, or be amorphous.", "method": "Plane-wave PAW DFT in our DFT code. rev-vdW-DF2 made the structures and vibrations, from starts that learned potentials proposed, and r²SCAN+rVV10, optB88-vdW and RPBE are single points on those structures. optB88-vdW is close kin to rev-vdW-DF2, so their agreement shows little, and RPBE has no dispersion, so it binds large fragments too weakly. A star marks what is adsorbed. Each fragment is alone in its cell on a clean face, where a film that grows is crowded and rough. Energies are electronic, with no zero-point energy unless they say so. The slab is Mo28Si56, with its lowest 42 atoms held, in a cell of 1.25 nm² by 27.5 Å, with a dipole correction. Its k-mesh is 2×2 shifted for structures and 3×3 for energies, which are extrapolated from a Gaussian smearing of 0.2 eV. Each energy had a search for lower electronic states. rev-vdW-DF2's also tested for a magnet, and the other methods have spin only where it found one. Wavenumbers are with the slab held still, so by the reduced mass the stretch of a bond to one of its atoms is too low, by up to about half where that atom is much the lighter. Reactants and products are each at their lowest found, and apart, from runs that aren't among those timed here. Atoms count as bonded within 1.22 times the sum of their covalent radii plus 0.1 Å, and hollows of different stacking aren't told apart.", "search": "The learned potential PET-MAD began 36 scans and 80 guesses with the bonds half made, and refined the lowest. DFT tried 1 of the lowest paths, and a lower one may exist. Moves between sites and conformers are taken to be faster than the step. One calculator jumped between all these structures, which is the likely cause of any warning on its trajectory's energy.", "known_errors": ["Against 15 barriers of small molecules on Ru, Rh, Ir and NiAl, derived from measurements (three are those of functionals that match molecular beams, one of them RPBE), the mean absolute error was 0.41 eV (46% of the mean size) in rev-vdW-DF2, 0.50 (55%) in r²SCAN+rVV10, 0.35 (39%) in optB88-vdW and 0.16 (18%) in RPBE. On average rev-vdW-DF2 put the 7 from the gas 0.56 eV (77%) too low, the 5 splittings on the surface 0.29 eV (31%) too low and the 3 recombinations 0.28 eV (22%) too high. In rev-vdW-DF2, 29 differences between them of over 0.2 eV (0.87 on average) were 58% off, and 86% had the right sign. So rev-vdW-DF2 missed our pass mark (0.2 eV and 25%, with differences under 50% off and 85% right in sign). RPBE met it. Trends between faces are barely tested. No measured case had a halogen, a precursor or a large ligand, or was on Mo or a silicide.", "A random 162 steps were searched again on PET-MAD alone, about three times as hard and from another seed. In rev-vdW-DF2 its top was over 0.1 eV lower (about 14% of a typical barrier) in 24, and that much higher in 11. Only 10 of the lower ones were converged saddles that lead to the products, and those were at most 0.5 eV lower.", "As a test of the program alone, VASP made r²SCAN+rVV10 single points on the same structures for 1099 steps of smaller fragments without spin. Its barriers differed from our DFT code's by a mean 0.004 eV (0.6% of their mean size), and by at most 0.03."], "outcome": "In DFT a rough band between a minimum of the reactants and one of the products showed no saddle above both, so the top is the highest minimum on it.", "top_above_the_reactants_eV": {"rev-vdW-DF2": 1.59, "r²SCAN+rVV10": 1.62, "optB88-vdW": 1.56, "RPBE": 1.07, "range": "0.55 eV, 38% of their mean size (0.06 eV without RPBE)"}, "reaction_energy_eV": {"rev-vdW-DF2": 0.82, "r²SCAN+rVV10": 0.8, "optB88-vdW": 0.84, "RPBE": 0.78, "range": "0.06 eV, 7% of their mean size (0.04 eV without RPBE)", "signs": "agree"}, "rates": {"about": "By transition-state theory, at kT/h over the highest in free energy of the top and the two sides, with no tunnelling, diffusion or count of equivalent paths. Where two fragments meet, a constant is per site, and is to be multiplied by both coverages. The adsorbate's atoms vibrate harmonically on a rigid slab, with imaginary modes and those under 50 cm⁻¹ raised to that, which understates the entropy of what is loosely bound.", "°C": [200, 300, 400], "forward": {"rev-vdW-DF2_zero_point_change_to_the_top_eV": 0.01, "rev-vdW-DF2_prefactor_over_the_top_at_300_°C_per_s": "5.9e+13", "log10_rate_constant_per_s": {"rev-vdW-DF2": [-3.4, -0.3, 1.9], "r²SCAN+rVV10": [-3.7, -0.6, 1.6], "optB88-vdW": [-3.1, -0.1, 2.1], "RPBE": [2.1, 4.2, 5.7], "range": [5.8, 4.8, 4.1], "range_without_RPBE": [0.6, 0.5, 0.5]}}, "backward": {"rev-vdW-DF2_zero_point_change_to_the_top_eV": -0.01, "rev-vdW-DF2_prefactor_over_the_top_at_300_°C_per_s": "4.7e+13", "log10_rate_constant_per_s": {"rev-vdW-DF2": [5.5, 7.0, 8.1], "r²SCAN+rVV10": [5.0, 6.6, 7.7], "optB88-vdW": [5.9, 7.4, 8.4], "RPBE": [10.5, 11.1, 11.6], "range": [5.5, 4.5, 3.9], "range_without_RPBE": [0.9, 0.8, 0.7]}}}, "in_rev-vdW-DF2": {"apart": {"SiI*": "Si to 2 Mo and 2 Si; I to 1 Mo", "H*": "H to 1 Mo", "HI*": "I to 1 Mo", "Si*": "Si to 2 Mo and 2 Si"}, "along_the_path": {"before": {"eV_against_the_top_on_the_structures_mesh": -1.61, "parting_Si1–I2_Å": 2.72, "forming_I2–H3_Å": 4.56, "bonded": "Si to 2 Mo and 2 Si; I to 1 Mo; H to 1 Mo"}, "top": {"eV_against_the_top_on_the_structures_mesh": 0.0, "parting_Si1–I2_Å": 3.53, "forming_I2–H3_Å": 1.64, "bonded": "Si to 2 Mo and 2 Si"}, "after": {"eV_against_the_top_on_the_structures_mesh": 0.0, "parting_Si1–I2_Å": 3.53, "forming_I2–H3_Å": 1.64, "bonded": "Si to 2 Mo and 2 Si"}}, "at_the_top": {"bonds_to_the_slab_Å": {"Si1–Si(s)": [2.31, 2.31], "Si1–Mo(s)": [2.9, 2.93]}, "own_bonds_Å": {"I2–H3": 1.64}, "bader_charge_e": -0.04, "bader_charges_e": {"Si1": 0.01, "I2": 0.03, "H3": -0.08}, "work_function_eV": {"clean": 4.45, "with_it": 4.79}, "d_band_centre_of_the_bonded_atoms_when_clean_eV": -0.11, "largest_move_of_a_slab_atom_Å": 0.15, "wavenumbers_cm-1": "4 6 25 88 201 205 262 341 2124", "structure_Å": "Si1 0.00 0.00 1.82; I2 0.11 0.22 5.34; H3 0.16 0.33 6.98; Si(s) 1.39 -0.29 0.01; Si(s) -1.40 0.25 0.01; Mo(s) 0.42 2.19 -0.04; Mo(s) -0.43 -2.23 -0.04"}}, "run_times": ["a search for a fragment's poses with the learned potential PET-MAD (86 atoms): 162 s on 16 vCPUs (AMD EPYC).", "a search for a step's saddles with the learned potential PET-MAD (87 atoms): 3,024 s on 16 vCPUs (Intel Xeon).", "rev-vdW-DF2 search for a saddle and its ends in our DFT code, with the learned potential PET-MAD choosing the steps (87 atoms): 2,074 s on 16 vCPUs (AMD EPYC).", "rev-vdW-DF2 relaxation of a slab in our DFT code (84 atoms): 23 s on 16 vCPUs (AMD EPYC).", "rev-vdW-DF2 single point on a slab in our DFT code, with a search for lower electronic states, 3 runs (84 to 87 atoms): 55 to 477 s each on 16 vCPUs (AMD EPYC, Intel Xeon).", "r²SCAN+rVV10 single point on a slab in our DFT code, with a search for lower electronic states, 2 runs (84 to 87 atoms): 185 to 538 s each on 16 vCPUs (Intel Xeon).", "optB88-vdW single point on a slab in our DFT code, with a search for lower electronic states, 2 runs (84 to 87 atoms): 45 to 57 s each on 16 vCPUs (AMD EPYC, Intel Xeon).", "RPBE single point on a slab in our DFT code, with a search for lower electronic states, 2 runs (84 to 87 atoms): 76 to 84 s each on 16 vCPUs (AMD EPYC, Intel Xeon).", "rev-vdW-DF2 force constants of an adsorbate by finite differences in our DFT code (87 atoms): 308 s on 16 vCPUs (AMD EPYC)."]}